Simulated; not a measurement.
{"formula": "Ti4GeTe8", "space_group": "R3m", "property": "magnetic ground state among collinear orders", "method": {"name": "r²SCAN+rVV10", "program": "dft", "known_error": "On metals with no moment on V to Ni or in an f shell in our tests, it told rightly whether a magnet has a net moment or is an antiferromagnet in 4 of 7, gave moments to 7 of 18 that have no magnetic order, and made weak magnets' moments several times too large. Its competing phases and elements may have used any of our builds. Put on one zero, their energies agreed within 0.13 meV per atom in nine of ten, but about one magnetic run in fifty ended in another state."}, "notes": ["The moments are spins alone, and a site's is that within a sphere whose radius is about 0.4 of its atom's shortest bond.", "A label such as Ti2 counts that element's sites, in the structure's order.", "The values with spin–orbit coupling rest on a further run, with no atom moved and the spins started along c. All the others leave it out.", "r²SCAN+rVV10 can give a metal moments that are too large, or that the real one lacks, and can choose the wrong order."], "caution": "Some of these results are doubtful; see the notes after them.", "values": {"magnetic_order": "antiferromagnetic", "kind_of_order_is_decided_in_this_method": true, "net_moment_μB_per_formula_unit": 0.0, "site_moments_μB": {"Ti2": [0.81, -0.81], "Ti1": [0.57, -0.57], "Te4": [0.05, -0.05], "Te2": [0.06, -0.06]}, "with_spin_orbit": {"sizes_of_spin_moments_μB": {"Ti": {"from": 0.57, "to": 0.81}}}, "without_it_on_the_same_k_points": {"sizes_of_spin_moments_μB": {"Ti": {"from": 0.56, "to": 0.81}}}, "list_of_orders": [{"order": "spins opposed in none of the Ti–Ti pairs at 3.40 Å and 2/3 at 4.56 Å", "energy_meV_per_magnetic_atom": -0.9}, {"order": "parallel spins", "energy_meV_per_magnetic_atom": 0}, {"order": "spins opposed in half of the Ti–Ti pairs at 3.40 Å and none at 4.56 Å (0.2 to 0.7 μB on Ti)", "energy_meV_per_magnetic_atom": 10.8}, {"order": "spins opposed in half of the Ti–Ti pairs at 3.40 Å and half at 4.56 Å", "energy_meV_per_magnetic_atom": 15.2}]}, "structure": {"cell": {"a": 7.95, "c": 19.599}, "sites": [["Ti", "3a", 0, 0, 0], ["Ti", "9b", 0.1382, 0.8618, 0.8485], ["Ge", "3a", 0, 0, 0.3808], ["Te", "3a", 0, 0, 0.2438], ["Te", "3a", 0, 0, 0.7513], ["Te", "9b", 0.1537, 0.8463, 0.0998], ["Te", "9b", 0.1612, 0.8388, 0.5983]], "relaxed_in": "r²SCAN+rVV10", "starting_structure": "a calculated one from the Open Quantum Materials Database"}, "ground_state": {"method": "r²SCAN+rVV10", "program": "dft", "energy_above_hull_meV_per_atom": 69}, "notes_on_the_results": {"notes": ["By their coarse meshes of k-points, the list's energies can be several meV off.", "The crystal's relaxation began in space group F-43m with 13 atoms in the primitive cell, and didn't keep that symmetry.", "Spins are parallel out to 3.53 Å, and opposed in all of the Ti1–Ti2 pairs at 4.46 Å and in none of the Ti2–Ti2 pairs at 4.65 Å. The spins form (001) layers 3.0 to 3.6 Å apart, two up and two down. In the usual cubic axes of the undistorted crystal, they are (111) layers.", "This is the lowest state found from eight collinear starts. The list's distances and energies, per Ti, are from rougher runs with fewer k-points, on the structure to which parallel spins first relaxed. The order that ends lowest has none at 3.40 Å and half at 4.56 Å opposed. With the two compared states relaxed and with the full k-points, this state lies 4.4 meV per Ti below parallel spins. The order that is lowest in the list ends 12.6 meV per Ti above this one. It seems to lack the change of structure that this one has. So that difference may be no coupling of the spins, and the pattern of the opposed spins is in doubt. The list leaves out further states, from +37 up.", "Parallel spins gain 8.9 meV per Ti by a distortion that changes the crystal's symmetry, to which an opposed order led, and the comparison allows for that."]}}